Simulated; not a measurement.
{"formula": "Sr2(CN2)Cl2", "space_group": "C2/m", "property": "point defect", "of": {"defect": "interstitial N"}, "method": {"name": "r²SCAN supercell at one k-point, searched from several starting structures in PBEsol, corrected for its size, and set against HSE06's band edges", "program": "VASP 6.6.1, with our DFT code for the band edges and the permittivity, and pydefect 0.10.1 for the correction"}, "notes": ["Charges from +1 to −3 were calculated, in a supercell of 56 atoms whose images lie 11.2 Å apart. There, at one mean-value k-point, away from Γ, VASP relaxed 26 defect structures with PBEsol, and then, with r²SCAN, the best at each charge that the defect held. A relaxation stops, often at its first step in the second functional, once it is predicted to gain under 4 meV more in the first or 8 meV in the second, and that gain is counted. One that runs out of steps may have up to 50 meV left. The size correction (after Kumagai and Oba) uses a static permittivity of 6.3 to 7.9 by axis.", "Cl₂ and N₂ are taken as no richer than at 1000 K and 1 bar, and all else is at 0 K.", "The remaining notes are on the crystal's structure and ground state.", "The gap in r²SCAN is typically 20 to 30% too narrow, by our tests."], "caution": "Some of these results are doubtful; see the notes after them.", "values": {"host_band_gap_eV": 5.46, "stable_charges": [1, 0, -1, -2], "transition_levels": [{"charges": "+1/0", "above_valence_band_eV": 2.93, "below_conduction_band_eV": 2.53}, {"charges": "0/-1", "above_valence_band_eV": 3.15, "below_conduction_band_eV": 2.32}, {"charges": "-1/-2", "above_valence_band_eV": 3.97, "below_conduction_band_eV": 1.49}], "formation_energy_with_fermi_level_at_valence_band_top_eV": {"+1": 1.45, "0": 4.38, "-1": 7.53, "-2": 11.5, "-3": 17.21}, "formation_energy_with_fermi_level_in_mid_gap_eV": 4.18, "growth_for_these_energies": {"favours_the_defect": "most", "chemical_potentials_from_elements_at_0_K_eV": {"N": -1.03}, "in_equilibrium_with": ["N₂ gas at 1000 K and 1 bar"]}, "opposite_growth": {"chemical_potentials_from_elements_at_0_K_eV": {"N": -1.8}, "in_equilibrium_with": ["solid SrCl₂ from the Materials Project", "solid Sr₃C₃Cl₂ (structure by analogy)", "solid Sr₂NCl from the Materials Project"], "adds_to_formation_energy_eV": 0.77}, "unpaired_electrons": {"+1": 0, "0": 1, "-1": 0, "-2": 1}, "capture_of_a_carrier": {"charge_before": 0, "captures": "hole", "zero_phonon_line_eV": 2.93, "relaxation_energy_eV": 1.2, "mean_phonon_energy_meV": 155, "huang_rhys_factor": null, "classical_barrier_to_nonradiative_capture_eV": 0.62, "emission_peak_if_radiative_eV": 1.72, "emission_width_at_300_K_eV": 1.02}}, "structure": {"cell": {"a": 9.655, "b": 4.267, "c": 7.275, "beta": 97.98}, "sites": [["Sr", "4i", 0.3179, 0, 0.2284], ["C", "2a", 0, 0, 0], ["N", "4i", 0.1151, 0, 0.946], ["Cl", "4i", 0.37, 0, 0.6488]], "relaxed_in": "r²SCAN", "starting_structure": "a measured one from the Crystallography Open Database"}, "ground_state": {"method": "r²SCAN", "program": "our DFT code", "energy_above_hull_meV_per_atom": 0, "magnetic_order": "none"}, "notes_on_the_results": {"notes": ["Aligned by the mean electrostatic potential, HSE06's valence-band top lies 0.54 eV below r²SCAN's, and its conduction-band bottom 0.16 eV above r²SCAN's, whose gap is 4.76 eV with the supercell's settings. Unless it is said below, a deep level stays put while those edges move, so its depth changes by that edge's shift.", "At a charge of −2, with one unpaired electron and 88% of the atoms' spin on two N, it has 1 C at 1.36 Å, and one Cl atom has moved 1.6 Å away from it. At a charge of −1, it has 1 C at 1.36 Å. At a charge of 0, with one unpaired electron and 86% of the atoms' spin on two N, it has 1 N at 1.18 Å, and one N atom has moved 2.6 Å towards it. At a charge of +1, it has 1 N at 1.11 Å, and one N atom has moved 2.8 Å towards it.", "At a charge of −3 it or the atoms near it can rearrange, but the best such structure that was found misses being stable by 0.26 eV where it comes nearest: it has 5 Sr at 2.45 to 2.94 Å, and 2 Sr atoms have moved 0.7 to 0.9 Å towards it.", "From its element at 0 K, whatever else that would form, it costs 1.03 eV less.", "At a charge of 0 the defect can capture a hole from the valence-band top, which frees 2.93 eV. The atoms then move, by 3.9 amu^½ Å in mass-weighted distance, and give 1.20 eV to phonons, so the emission peaks at 1.72 eV. Of that relaxation, 0.36 eV is the correction for the cell's size, mostly for the ions' polarisation beyond it. The motion and its forces are only those within the cell. By the forces that set off that motion, the phonons' mean energy is 155 meV, and so the Huang–Rhys factor is 7.8. That makes the band 1.02 eV wide at half its height in the cold, and 1.02 eV at 300 K. The two states' parabolas cross 0.62 eV up, which is the classical barrier to capture without light. Any error in HSE06's gap passes into these energies. Stiff modes rule the phonons' mean energy, and far softer ones the atoms' motion, so that Huang–Rhys factor can't be trusted. The hole is taken from its band's edge, though by this method it first traps itself in this crystal, by 0.67 eV, which would lower the zero-phonon line by as much. In our tests in GaN, this method's emission peaks were 0.15 to 0.9 eV too low.", "The size correction reaches 1.8 eV, so the energy at a charge of −3 is less sure. The charge 0 is stable by only 0.11 eV, which is within this method's error, so it may not be stable at all. Each charge's spin was chosen at a k-point that splits degenerate levels, and in PBEsol unless another came close there, so a higher one may be the true one. Only its likeliest places were calculated, so a lower one may have been missed. Only the nearest neighbours are listed, so longer bonds may be left out. HSE06 often makes so wide a gap too narrow, by a few tenths of an eV or, in the widest, by over 2 eV, so levels may lie further from one edge or both than is given, and one just inside the true gap may be missed. The edges' error also passes into the formation energies of charged states, and of those with a shallow or localised carrier."], "on_the_method": {"known_error": "This sort of defect wasn't checked systematically, but donors' levels deeper than 0.1 eV were 0.4 eV from measured ones on average, and anion vacancies' 0.6 eV; formation energies were 0.5 eV off for Schottky and Frenkel pairs, nearly all in halides, and a like calculation of neutral oxygen vacancies was 0.8 eV off."}}, "run_times": {"this_property": ["Our DFT code, r²SCAN single point (7 atoms, 72 k-points): 5 s on 4 vCPUs (AMD EPYC).", "Our DFT code, HSE06 single point with band energies (7 atoms, 36 k-points, bands at 3 k-points): 30 s on 16 vCPUs (Intel Xeon).", "Our DFT code, r²SCAN single point with band energies (7 atoms, 162 k-points, bands at 4 k-points): 5 s on 4 vCPUs (AMD EPYC).", "Our DFT code, r²SCAN DFPT Γ-point phonons, permittivity and Born charges with their ground state (7 atoms, 72 k-points, further k-points of its own for the field's response): 8 s on 16 vCPUs (AMD EPYC).", "pydefect, finite-size charge corrections, 31 runs: 2 to 4 s each on 4 vCPUs, summing to 81 s.", "Its runs, timed or not, include those on the perfect crystal, and any on an element, but not those behind its hull of competing phases."]}}